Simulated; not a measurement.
{"property": "hyperfine couplings of a paramagnetic defect, as ESR and ENDOR would see them", "host": "diamond", "formula": "C", "defect": "Mg on a site of C next to N on a site of C", "symbol": "Mg_C–N_C", "charge": 0, "spin_S": "1/2", "method": "Every coupling is calculated by DFT, and not measured, in the plane-wave PAW program VASP 6.6.1 (a patched build), with the tensors as in Szász, Hornos, Marsman and Gali (Phys. Rev. B 88, 075202). Each is under its method's name: the screened hybrid HSE06; DD-PBE0, an unscreened hybrid with a share of 1/ε∞ = 0.173 of exact exchange (with ε∞ from r²SCAN in our DFT code); the meta-GGA r²SCAN; or the GGA PBEsol. With less exact exchange a trapped carrier tends to spread further. The cell has 216 sites, on r²SCAN's lattice from our DFT code, with the Γ point alone, a cutoff of 405 eV and the PAW files C, Mg_pv and N. The starting structure and the spin came from an earlier search over sites, shapes and spins, in r²SCAN and HSE06 in our DFT code. HSE06 relaxed it at that spin, aiming at forces under 0.05 eV/Å. Each method was then made self-consistent at that one structure and spin, from HSE06's orbitals. The contact term includes VASP's perturbative term for the core's polarisation at C and N, which VASP finds with a GGA's potential in every method. It leaves out the frozen core's polarisation at Mg. The calculation is scalar-relativistic, with no spin–orbit coupling, and so has no g shift and no orbital term. It has no vibrations either. Nuclear spins, moments and abundances are from EasySpin's table, after Stone (IAEA INDC(NDS)-0658 and 0650).", "lab_check": "For nuclei other than transition-metal guests' own, the method passed its check against 73 measured couplings of 45 centres: HSE06's median error in a coupling's size was 7%, with 65 within 30%. DD-PBE0's was 7%, r²SCAN's 10% and PBEsol's 19%. HSE06's median error in 16 measured quadrupole couplings' sizes was 8%, and 58 of 71 centres had the point group of their source's model. Signs weren't checked, and many of the measured values were read from abstracts or from others' tables. Another 8 measured centres have no finished calculation.", "known_error": "In tests in HSE06 on a few centres, the largest coupling of the atom with the most spin changed by up to 7% in a cell twice as large (5 centres, in SiC, AlN, Si₃N₄ and HfO₂), by up to 3% with a higher cutoff and finer grids (9 centres), and by under 1% when relaxed further (10). In the first two of those tests, weaker couplings changed by up to 11% and 6%. All of those were at the Γ point. For five more centres in smaller cells of InGaZnO₄, In₂O₃ and ZnO, three of them at a mean-value point, the higher cutoff and finer grids changed none by over 4%. In narrower gaps the spin reaches further, and the errors are larger: for Se⁺ in Si, in PBEsol, 512 sites on a mesh changed the nearest Si's coupling by about 20%, and a weaker one by over a factor of two. Each PAW file was tested on a few small radicals or free ions, against all-electron X2C in PySCF in the same functional, with the coupling's operator by our own code. Each isotope below has VASP's error in a for the worst test with s-like spin, and for the worst with pure p or d spin, whose a comes from polarisation alone, where there was such a test. Those errors are percentages of the all-electron HSE06 value, and a positive one lies on the side away from zero. With p or d spin, much of r²SCAN's and PBEsol's difference from HSE06 in a is this error in the core's treatment, so b and the atoms' spins compare the functionals more fairly. The field gradients weren't tested in that way. Quadrupole couplings of B, Zn, Ga, Ge and In may be somewhat off. Searching 61 defects again, with three times the random moves, found a lower state at 7 of their 183 stable charges (4%).", "definitions": "Couplings are for H = S·A·I, with the state's whole spin S, and include the sign of the isotope's magnetic moment. The isotropic part a is the contact term. The axial part b is half of the dipolar principal value of largest size, so an axial tensor has a + 2b along its axis and a − b across it. At g = 2, 28.0 MHz splits a line by 1 mT. Vzz is the electric field gradient's principal value of largest size, and η is |Vxx − Vyy|/|Vzz|. In the methods other than HSE06, b and Vzz are from the principal values whose axes lie nearest to HSE06's. An atom's spin is the net spin, in electrons, of all the space that is nearer to it than to any other atom, so a vacancy's is shared among its neighbours. The parts by angular momentum are those within its PAW sphere, which misses much of a diffuse orbital and can take in some of a neighbour's. Places are in Å from the defect's middle. They and the axes are in the Cartesian frame of the primitive cell below. A small v is a vacancy.", "notes": ["In PBEsol a level is partly filled, or a filled one lies above an empty one, so there the state isn't a gapped ground state at this spin.", "A list of an atom's neighbours stops at twelve, so more can lie within its range of lengths."], "structure_in_HSE06": {"in_words": "One Mg lies on a 4-fold site of C, with 1 N at 1.80 Å and 11 C at 1.84 to 2.57 Å. One N lies 0.30 Å from a 4-fold site of C, with 3 C at 1.48 Å and 1 Mg at 1.80 Å. Those two atoms are 1.80 Å apart.", "atoms_as_element_x_y_z_spin": ["Mg -0.51 0.52 0.52 0.06", "N 0.51 -0.52 -0.52 0.00", "C 1.27 -1.28 0.50 0.00", "C 1.27 0.50 -1.29 0.00", "C -0.52 -1.28 -1.28 0.00", "C -1.59 -0.51 1.60 0.08", "C -1.59 1.60 -0.51 0.08", "C 0.52 1.63 1.63 0.48"]}, "spin_on_all_atoms_by_element": {"HSE06": {"C": 0.94, "Mg": 0.06, "N": 0.0}, "DD-PBE0": {"C": 0.94, "Mg": 0.06, "N": 0.0}, "r²SCAN": {"C": 0.94, "Mg": 0.06, "N": 0.0}, "PBEsol": {"C": 0.93, "Mg": 0.07, "N": 0.0}}, "isotopes": {"²⁵Mg": {"I": "5/2", "γ/2π_MHz/T": -2.608, "Q_barn": 0.199, "natural_abundance_percent": 10.0, "tests_on_radicals": {"with s-like spin": {"all_electron_a_in_HSE06_MHz": -177, "VASP's_error_percent": {"HSE06": 0, "r²SCAN": -6, "PBEsol": 0}}, "VASP's_error_in_b_in_HSE06_percent": 1}}, "¹⁴N": {"I": "1", "γ/2π_MHz/T": 3.078, "Q_barn": 0.02044, "natural_abundance_percent": 99.632, "tests_on_radicals": {"with s-like spin": {"all_electron_a_in_HSE06_MHz": 127, "VASP's_error_percent": {"HSE06": 2, "r²SCAN": 13, "PBEsol": 5}}, "with pure p spin": {"all_electron_a_in_HSE06_MHz": 26.2, "VASP's_error_percent": {"HSE06": 6, "r²SCAN": 67, "PBEsol": 22}}, "VASP's_error_in_b_in_HSE06_percent": 3}}, "¹³C": {"I": "1/2", "γ/2π_MHz/T": 10.708, "natural_abundance_percent": 1.07, "tests_on_radicals": {"with s-like spin": {"all_electron_a_in_HSE06_MHz": 288, "VASP's_error_percent": {"HSE06": 1, "r²SCAN": 9, "PBEsol": 5}}, "with pure p spin": {"all_electron_a_in_HSE06_MHz": 83.2, "VASP's_error_percent": {"HSE06": 5, "r²SCAN": 40, "PBEsol": 19}}, "VASP's_error_in_b_in_HSE06_percent": 3}}}, "about_the_shells": "No symmetry was imposed on the runs. The approximate point group has those of the crystal's operations that keep the nearby atoms within 0.07 Å (0.2 Å in a flexible network, if its bonds match), and the main spins and their couplings within 15%, in HSE06 or on a mesh if one was run. Spins and tensors are averaged over it, since the supercell and its k-point often have less symmetry than the defect. Where they split like nuclei by more than that, the group found is too low. A shell is the nuclei of one element that lie about as far from the defect's middle and whose principal values match within about 5% of the largest, by symmetry or by chance. Its values are their mean, and its place, neighbours and axis are those of one of them. Only the defect's own atoms, those with the most spin and the most strongly coupled are given, and none that lies nearly as close to the defect's image in the next cell. The values are for one frozen structure, whose spin can be gathered on fewer atoms than ESR finds. A real centre that hops or tunnels between like distortions shows their average, and one on another of the host's sites may differ.", "approximate_point_group": "Cs", "shells": [{"nucleus": "²⁵Mg", "count": 1, "role": "the defect's own", "place_Å": "-0.51 0.52 0.52", "from_the_nearest_atom_with_the_most_spin_Å": 1.87, "neighbours": "1 N at 1.80 Å and 11 C at 1.84 to 2.57 Å", "spin_on_each_atom": {"HSE06": 0.063, "DD-PBE0": 0.063, "r²SCAN": 0.061, "PBEsol": 0.066}, "spin_in_its_sphere_in_HSE06": {"s": -0.004, "p": 0.039, "d": 0.019}, "isotropic_a_MHz": {"HSE06": 11.8, "DD-PBE0": 10.8, "r²SCAN": 8.02, "PBEsol": 4.4}, "axial_b_MHz": {"HSE06": -7.43, "DD-PBE0": -7.31, "r²SCAN": -6.98, "PBEsol": -5.48}, "principal_values_in_HSE06_MHz": [19.4, 19.1, -3.1], "axis_of_b_in_HSE06": "0.78 0.44 0.44", "quadrupole_coupling_eQVzz/h_MHz": {"HSE06": 23.0, "DD-PBE0": 22.2, "r²SCAN": 20.9, "PBEsol": 15.5}, "η_in_HSE06": 0.82}, {"nucleus": "¹⁴N", "count": 1, "role": "the defect's own", "place_Å": "0.51 -0.52 -0.52", "from_the_nearest_atom_with_the_most_spin_Å": 3.04, "neighbours": "3 C at 1.48 Å and 1 Mg at 1.80 Å", "spin_on_each_atom": {"HSE06": 0.0, "DD-PBE0": 0.0, "r²SCAN": 0.0, "PBEsol": 0.001}, "isotropic_a_MHz": {"HSE06": -1.56, "DD-PBE0": -1.48, "r²SCAN": -1.45, "PBEsol": -1.06}, "core's_part_of_a_in_HSE06_MHz": -0.04, "axial_b_MHz": {"HSE06": 0.16, "DD-PBE0": 0.13, "r²SCAN": 0.13, "PBEsol": 0.07}, "principal_values_in_HSE06_MHz": [-1.76, -1.68, -1.24], "axis_of_b_in_HSE06": "0.32 0.67 0.67", "quadrupole_coupling_eQVzz/h_MHz": {"HSE06": -7.11, "DD-PBE0": -7.08, "r²SCAN": -7.22, "PBEsol": -6.79}, "η_in_HSE06": 0.01}, {"nucleus": "¹³C", "count": 1, "role": "the one with the most spin in HSE06", "place_Å": "0.52 1.63 1.63", "neighbours": "3 C at 1.48 to 1.49 Å and 1 Mg at 1.87 Å", "spin_on_each_atom": {"HSE06": 0.478, "DD-PBE0": 0.447, "r²SCAN": 0.436, "PBEsol": 0.326}, "spin_in_its_sphere_in_HSE06": {"s": 0.021, "p": 0.32}, "isotropic_a_MHz": {"HSE06": 71.9, "DD-PBE0": 60.7, "r²SCAN": 85.9, "PBEsol": 31.0}, "core's_part_of_a_in_HSE06_MHz": -70.4, "axial_b_MHz": {"HSE06": 59.3, "DD-PBE0": 55.8, "r²SCAN": 55.9, "PBEsol": 40.4}, "principal_values_in_HSE06_MHz": [191, 12.6, 12.5], "axis_of_b_in_HSE06": "0.60 0.57 0.57"}, {"nucleus": "¹³C", "count": 1, "place_Å": "0.34 3.24 3.24", "from_the_nearest_atom_with_the_most_spin_Å": 2.29, "neighbours": "4 C at 1.52 to 1.55 Å", "spin_on_each_atom": {"HSE06": 0.04, "DD-PBE0": 0.039, "r²SCAN": 0.039, "PBEsol": 0.031}, "spin_in_its_sphere_in_HSE06": {"s": 0.005, "p": 0.026}, "isotropic_a_MHz": {"HSE06": 31.3, "DD-PBE0": 29.2, "r²SCAN": 32.4, "PBEsol": 22.0}, "core's_part_of_a_in_HSE06_MHz": -5.16, "axial_b_MHz": {"HSE06": 5.4, "DD-PBE0": 5.16, "r²SCAN": 5.32, "PBEsol": 4.0}, "principal_values_in_HSE06_MHz": [42.0, 26.1, 25.7], "axis_of_b_in_HSE06": "0.50 0.61 0.61"}, {"nucleus": "¹³C", "count": 2, "place_Å": "2.14 3.24 1.43", "from_the_nearest_atom_with_the_most_spin_Å": 2.3, "neighbours": "4 C at 1.52 to 1.55 Å", "spin_on_each_atom": {"HSE06": 0.041, "DD-PBE0": 0.039, "r²SCAN": 0.039, "PBEsol": 0.031}, "spin_in_its_sphere_in_HSE06": {"s": 0.005, "p": 0.026}, "isotropic_a_MHz": {"HSE06": 30.2, "DD-PBE0": 28.1, "r²SCAN": 30.9, "PBEsol": 21.0}, "core's_part_of_a_in_HSE06_MHz": -5.14, "axial_b_MHz": {"HSE06": 5.49, "DD-PBE0": 5.24, "r²SCAN": 5.39, "PBEsol": 4.08}, "principal_values_in_HSE06_MHz": [41.2, 24.9, 24.6], "axis_of_b_in_HSE06": "0.63 0.62 0.46"}, {"nucleus": "¹³C", "count": 2, "place_Å": "-1.59 1.60 -0.51", "from_the_nearest_atom_with_the_most_spin_Å": 3.0, "neighbours": "3 C at 1.48 to 1.49 Å and 1 Mg at 1.84 Å", "spin_on_each_atom": {"HSE06": 0.077, "DD-PBE0": 0.084, "r²SCAN": 0.084, "PBEsol": 0.115}, "spin_in_its_sphere_in_HSE06": {"s": 0.004, "p": 0.051}, "isotropic_a_MHz": {"HSE06": 15.3, "DD-PBE0": 14.2, "r²SCAN": 15.8, "PBEsol": 14.3}, "core's_part_of_a_in_HSE06_MHz": -11.0, "axial_b_MHz": {"HSE06": 9.86, "DD-PBE0": 10.7, "r²SCAN": 11.0, "PBEsol": 13.9}, "principal_values_in_HSE06_MHz": [35.0, 5.5, 5.32], "axis_of_b_in_HSE06": "0.66 -0.44 0.61"}, {"nucleus": "¹³C", "count": 1, "place_Å": "-0.55 2.35 2.35", "from_the_nearest_atom_with_the_most_spin_Å": 1.48, "neighbours": "4 C at 1.48 to 1.55 Å", "spin_on_each_atom": {"HSE06": 0.0, "DD-PBE0": 0.002, "r²SCAN": -0.001, "PBEsol": 0.006}, "spin_in_its_sphere_in_HSE06": {"s": -0.003, "p": -0.006}, "isotropic_a_MHz": {"HSE06": -18.2, "DD-PBE0": -16.1, "r²SCAN": -15.8, "PBEsol": -10.1}, "core's_part_of_a_in_HSE06_MHz": 0.91, "axial_b_MHz": {"HSE06": 1.65, "DD-PBE0": 1.64, "r²SCAN": 1.67, "PBEsol": 1.48}, "principal_values_in_HSE06_MHz": [-20.8, -19.0, -14.9], "axis_of_b_in_HSE06": "0.26 0.68 0.68"}, {"nucleus": "¹³C", "count": 2, "place_Å": "1.25 2.35 0.55", "from_the_nearest_atom_with_the_most_spin_Å": 1.49, "neighbours": "4 C at 1.49 to 1.56 Å and 1 Mg at 2.53 Å", "spin_on_each_atom": {"HSE06": 0.005, "DD-PBE0": 0.007, "r²SCAN": 0.004, "PBEsol": 0.011}, "spin_in_its_sphere_in_HSE06": {"s": -0.003, "p": -0.003}, "isotropic_a_MHz": {"HSE06": -17.4, "DD-PBE0": -15.4, "r²SCAN": -14.8, "PBEsol": -9.63}, "core's_part_of_a_in_HSE06_MHz": 0.24, "axial_b_MHz": {"HSE06": 2.18, "DD-PBE0": 2.18, "r²SCAN": 2.3, "PBEsol": 1.93}, "principal_values_in_HSE06_MHz": [-20.5, -18.7, -13.1], "axis_of_b_in_HSE06": "0.74 0.68 0.00"}], "agreement_between_methods": {"about": "Each is against HSE06. The overlap is 1 − Σ|s − s′|/Σ(|s| + |s′|) over all atoms, and is 1 where their spins are the same. The counts and the mean are over the shells above that have a principal value of 5 MHz or more in HSE06, and the mean is of the changes' sizes, in the principal value whose axis lies nearest to that of HSE06's largest.", "DD-PBE0": {"overlap_of_the_atoms'_spins": 0.96, "shells_with_the_same_sign_of_a": "7 of 7", "same_strongest_shell": true, "mean_change_in_the_largest_principal_value_percent": 7}, "r²SCAN": {"overlap_of_the_atoms'_spins": 0.95, "shells_with_the_same_sign_of_a": "7 of 7", "same_strongest_shell": true, "mean_change_in_the_largest_principal_value_percent": 9}, "PBEsol": {"overlap_of_the_atoms'_spins": 0.81, "shells_with_the_same_sign_of_a": "7 of 7", "same_strongest_shell": true, "mean_change_in_the_largest_principal_value_percent": 37}}, "host_crystal": {"space_group": "Fd-3m", "primitive_cell_Å": ["0.0000 1.7799 -1.7799", "-1.7799 -1.7799 0.0000", "0.0000 1.7799 1.7799"], "supercell_matrix": [[-3, 0, 3], [-3, 0, -3], [-3, -6, -3]], "nearest_image_Å": 10.7}, "run_times": ["a rough start in PBEsol or PBEsol+U, an HSE06 relaxation, and the couplings in HSE06 and then in the three other methods, in VASP (216 atoms): 3,009 s on 16 vCPUs (AMD EPYC)."]}